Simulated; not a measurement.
{"title": "The residual resistivity of TaN (rock salt) with Si on sites of Ta, 12.0 for each 100 of all its sites, which is 24% of its Ta sites", "composition, at.%": {"Ta": 38.0, "N": 50.0, "Si": 12.0}, "the perfect crystal": "TaN (rock salt), Fm-3m (225)", "series": ["The residual resistivity of TaN (rock salt) with Si on sites of Ta", "The residual resistivity of TaN (rock salt) with defects, about 12 for each 100 of all the crystal's sites", "The residual resistivity of nitrides with Si on sites of the other element, about 12 for each 100 of all the crystal's sites"], "method": "The Kubo–Greenwood formula, summed by our own script on the levels and velocities of plane-wave PAW DFT in VASP 6.6.1, in r²SCAN, PBEsol and LDA, all on structures that PBEsol relaxed at 520 eV on 2×2×2 k-points. Each method has one self-consistent run on each cell, on 8 other inequivalent k-points, at 400 eV, with a Gaussian smearing of 0.1 eV and the PBE PAW datasets N, Si and Ta. The runs have no spin, and no moments were tried. A periodic cell conducts perfectly by itself, so each one's conductivity, as a mean over directions, was summed with an added scattering rate η of 0.1 to 0.5 eV (a Lorentzian's half width), and fitted to 1/(ρ + aη) + cη. The result is the cells' mean ρ, and the extrapolation is our own. The atoms are at rest, so it leaves out phonons, as well as grain boundaries, surfaces, spin–orbit coupling and localisation beyond the cell.", "structures found by": "Three supercells of different shapes each had 104 Ta and 104 N sites. In each, 25 random Ta atoms were replaced by Si. Each cell was shaken and relaxed on the learned potential PET-MAD, and PBEsol then relaxed its atoms and its cell. The disorder is frozen in, and wasn't annealed. We didn't calculate whether the crystal would hold so much, or would hold it in this form, so a real film may instead have other defects, clusters or a second phase.", "our tests": "We compared about 680 of our results with about 3 defects for each 100 sites, in PBEsol, with the dilute limit by another method and program, which they needn't match exactly. In hosts with ample carriers, about 530 defects with no spin gave a median of 0.99 times that limit, with four fifths between 0.78 and 1.22 times, and all between 0.3 and 2.5. Another 70 weak scatterers, whose limit is under 5 µΩ·cm, gave 0.8 to 2.3 times, and 34 that were run with spin 0.2 to 1.9. In semimetals and other hosts with few carriers, 46 gave 0.1 to 3.3 times. That leaves out the cases that we call unresolved and ten whose guests lay in another place, and no larger amount was compared. The functionals share these errors, so their spread is no bound on them.", "lab check": "This method narrowly passed its lab check on crystals. r²SCAN (or PBEsol, for three with moments) was off by a factor of 1.32 on average, where our limit for passing is 1.35, against the measured residual resistivities of 21 crystals with 2 to 26% of vacancies or solutes. It gave 0.6 to 1.3 times the measured value, but 3.5 times for one nitride whose perfect crystal is unstable. It put in the right order all ten pairs that differ only in amount, and whose measured values differ by over 20%. None had interstitials or exchanged atoms, and none was of NiAl, TiN, Ru, Mo, Rh or Ir.", "doubts": ["Some of these results are doubtful; see the notes after them."], "results": {"r²SCAN": {"the residual resistivity, in µΩ·cm": 233, "the same from each cell alone, µΩ·cm": [198, 251, 251], "the same from η of 0.2 to 0.6 eV, µΩ·cm": 234, "the same for the perfect crystal, which should give zero, µΩ·cm": 15.5, "states at the Fermi level, per eV and atom": 0.24, "the perfect crystal's states there": 0.33}, "PBEsol": {"the residual resistivity, in µΩ·cm": 210, "the same from each cell alone, µΩ·cm": [183, 222, 225], "the same from η of 0.2 to 0.6 eV, µΩ·cm": 210, "the same for the perfect crystal, which should give zero, µΩ·cm": 13.6, "states at the Fermi level, per eV and atom": 0.26, "the perfect crystal's states there": 0.34}, "LDA": {"the residual resistivity, in µΩ·cm": 210, "the same from each cell alone, µΩ·cm": [183, 221, 225], "the same from η of 0.2 to 0.6 eV, µΩ·cm": 210, "the same for the perfect crystal, which should give zero, µΩ·cm": 13.5, "states at the Fermi level, per eV and atom": 0.26, "the perfect crystal's states there": 0.34}}, "the methods' range, as % of their mean": 11, "the resistivity over the number of defects for each 100 of all the sites, µΩ·cm": {"r²SCAN": 19, "PBEsol": 17, "LDA": 17}, "each element's rough share of the states at the Fermi level within the atoms' spheres, in r²SCAN, %": {"Ta": 85, "N": 13, "Si": 3}, "the relaxed cells, in PBEsol": {"density, g/cm³": 12.9, "the perfect crystal's density, g/cm³": 15.4, "swelling over the perfect crystal with as many sites, % by volume (unsure by 0.5 points or more)": -3.2, "the largest principal strain of any cell against the perfect crystal, at equal volumes, % (unsure by up to 2 points)": 1.4, "rms move of the atoms from their sites, Å": 0.32, "shortest and typical distance from an atom of the first element to the nearest of the second, Å": {"Si–Si": [2.58, 2.8], "Si–Ta": [2.51, 2.94], "Si–N": [1.69, 1.78], "Ta–Ta": [2.67, 2.85], "Ta–N": [2.05, 2.15], "N–N": [2.48, 2.62]}}, "the first cell": {"vectors, Å": [[10.831, 6.472, 0.037], [-6.542, 8.665, -6.532], [-4.297, 6.475, 10.791]], "atoms, Å": [["N", -2.37, 4.32, -0.11], ["N", -4.37, 10.7, -4.37], ["N", 4.47, 4.53, 1.99], ["N", 6.35, 6.49, 1.93], ["N", 8.78, 8.49, 2.24], ["N", 0.06, 4.62, 2.5], ["N", 1.86, 10.77, -2.13], ["N", 4.37, 13.26, -2.28], ["N", -4.56, 8.76, -2.13], ["N", 0.82, 6.32, 0.1], ["N", 2.46, 8.35, 0.06], ["N", 4.35, 10.13, 0.0], ["N", -4.45, 6.81, -0.19], ["N", 2.65, 6.45, 2.1], ["N", 4.39, 8.51, 2.28], ["N", 6.51, 10.86, 2.34], ["N", -2.18, 6.43, 2.41], ["N", -4.45, 13.52, -2.15], ["N", 4.41, 6.4, 4.03], ["N", 6.47, 9.29, 4.44], ["N", -2.35, 4.47, 4.3], ["N", -2.04, 10.59, -2.16], ["N", -0.08, 12.68, -2.04], ["N", 2.5, 15.15, -2.22], ["N", -6.54, 10.66, -2.22], ["N", -2.51, 8.69, -0.31], ["N", -0.05, 10.95, -0.16], ["N", 1.9, 12.89, -0.05], ["N", 4.42, 15.19, -0.17], ["N", -4.42, 10.62, -0.11], ["N", 0.15, 7.84, 2.22], ["N", 2.16, 10.86, 2.18], ["N", 4.23, 12.97, 2.21], ["N", -4.28, 8.74, 1.69], ["N", -0.3, 6.52, 4.49], ["N", 2.11, 8.01, 4.3], ["N", 4.47, 10.84, 4.26], ["N", -4.25, 6.34, 4.24], ["N", -4.44, 15.15, 0.08], ["N", 4.32, 8.74, 6.86], ["N", 6.54, 10.8, 6.84], ["N", -2.34, 6.43, 6.04], ["N", -2.58, 13.08, -0.13], ["N", -0.14, 14.54, -0.14], ["N", 2.14, 17.31, -0.03], ["N", -6.41, 13.06, -0.63], ["N", -2.22, 10.88, 2.13], ["N", -0.15, 12.84, 1.8], ["N", 2.24, 15.05, 2.02], ["N", -6.63, 10.84, 2.12], ["N", -2.22, 8.35, 4.23], ["N", 0.05, 10.99, 4.2], ["N", 2.1, 12.86, 4.36], ["N", 4.2, 15.24, 4.32], ["N", -4.26, 10.77, 4.3], ["N", 0.1, 8.63, 6.97], ["N", 2.11, 10.83, 6.51], ["N", 4.27, 12.89, 7.24], ["N", -4.37, 8.68, 6.32], ["N", -6.5, 15.45, 2.38], ["N", 2.04, 8.65, 8.75], ["N", 4.51, 10.62, 8.72], ["N", 6.28, 12.73, 8.8], ["N", -4.53, 12.97, 1.48], ["N", -2.26, 15.51, 2.09], ["N", -0.17, 17.44, 2.13], ["N", -8.99, 12.84, 2.25], ["N", -2.19, 12.84, 4.44], ["N", -0.02, 14.99, 4.93], ["N", 2.13, 17.4, 4.31], ["N", -7.2, 13.05, 4.22], ["N", -2.11, 10.75, 6.48], ["N", 0.02, 13.04, 6.7], ["N", 1.96, 15.12, 6.47], ["N", -6.44, 10.75, 6.39], ["N", -1.7, 8.74, 8.76], ["N", 0.1, 10.79, 8.57], ["N", 1.84, 12.93, 8.81], ["N", 4.55, 14.94, 8.74], ["N", -0.14, 4.25, -2.16], ["N", -6.4, 17.56, 4.13], ["N", 6.25, 4.59, -0.03], ["N", 8.21, 6.45, -0.19], ["N", -0.06, 2.21, -0.08], ["N", -4.25, 15.21, 4.37], ["N", -2.13, 17.28, 4.01], ["N", 0.03, 19.39, 4.02], ["N", -8.69, 15.28, 4.12], ["N", -4.46, 12.97, 6.5], ["N", -1.95, 15.08, 6.56], ["N", 0.01, 16.94, 6.59], ["N", -4.81, 6.48, -4.73], ["N", 2.74, 6.45, -1.89], ["N", 4.33, 8.68, -2.15], ["N", 6.36, 10.82, -2.04], ["N", -2.13, 6.76, -2.18], ["N", 2.8, 4.54, 0.0], ["N", 4.42, 6.69, 0.18], ["N", 6.32, 8.38, -0.01], ["N", -2.12, 8.67, -3.9], ["N", -0.03, 10.77, -3.93], ["N", 2.84, 12.87, -4.38], ["N", 4.35, 15.16, -4.12], ["N", -0.16, 8.85, -2.05], ["Si", 4.51, 4.17, 0.22], ["Si", 6.34, 6.47, -0.06], ["Si", 4.44, 13.37, -4.05], ["Si", 2.58, 6.39, 0.01], ["Si", 4.44, 8.43, -0.3], ["Si", 4.51, 6.63, 2.06], ["Si", -1.96, 8.69, -2.07], ["Si", -0.04, 10.78, -2.07], ["Si", -6.48, 8.81, -2.14], ["Si", -0.36, 6.3, 1.61], ["Si", 0.27, 4.93, 4.23], ["Si", 2.67, 6.46, 3.86], ["Si", 6.61, 11.02, 4.14], ["Si", -4.39, 8.72, -0.23], ["Si", 0.11, 12.77, -0.11], ["Si", -2.13, 6.44, 4.27], ["Si", -4.43, 13.4, -0.24], ["Si", -1.87, 6.86, 8.77], ["Si", 0.18, 8.72, 8.79], ["Si", 4.56, 13.15, 8.92], ["Si", -1.97, 17.38, 2.16], ["Si", -0.04, 19.51, 2.16], ["Si", -0.01, 15.05, 6.7], ["Si", 0.12, 12.58, 8.41], ["Si", -8.98, 12.79, 4.12], ["Ta", 6.62, 8.71, -2.2], ["Ta", 10.76, 6.53, 0.14], ["Ta", 2.07, 2.4, 0.05], ["Ta", 8.59, 8.64, 0.12], ["Ta", 0.06, 8.62, -4.28], ["Ta", 2.15, 10.82, -4.29], ["Ta", -2.3, 4.2, -2.26], ["Ta", 0.01, 6.47, -2.0], ["Ta", 2.06, 8.57, -2.08], ["Ta", 4.25, 10.91, -2.03], ["Ta", -0.18, 4.35, -0.06], ["Ta", 6.3, 11.0, 0.08], ["Ta", 0.06, 2.33, 2.14], ["Ta", 2.29, 4.23, 2.17], ["Ta", 6.59, 8.65, 2.31], ["Ta", -4.23, 8.59, -4.37], ["Ta", -2.16, 10.78, -4.35], ["Ta", 0.05, 12.92, -4.32], ["Ta", 2.09, 15.0, -4.42], ["Ta", -4.29, 6.51, -2.35], ["Ta", 2.14, 12.95, -2.28], ["Ta", -2.24, 6.5, -0.05], ["Ta", 0.2, 8.44, 0.08], ["Ta", 2.27, 10.69, 0.02], ["Ta", 4.22, 12.95, -0.02], ["Ta", -2.15, 4.2, 2.06], ["Ta", 2.15, 8.68, 2.2], ["Ta", 4.32, 10.82, 2.03], ["Ta", 4.38, 8.68, 4.44], ["Ta", -4.33, 10.97, -2.24], ["Ta", -2.26, 12.82, -2.29], ["Ta", 0.07, 15.08, -2.24], ["Ta", 2.0, 17.29, -2.18], ["Ta", -2.3, 10.89, -0.03], ["Ta", 1.96, 15.15, -0.11], ["Ta", -4.39, 6.59, 2.03], ["Ta", -2.09, 8.61, 2.03], ["Ta", -0.03, 10.63, 2.1], ["Ta", 2.03, 13.01, 2.16], ["Ta", 4.45, 15.14, 2.18], ["Ta", 0.0, 8.6, 4.2], ["Ta", 2.18, 10.67, 4.35], ["Ta", 4.31, 12.99, 4.42], ["Ta", -2.03, 4.35, 6.59], ["Ta", -0.24, 6.5, 6.66], ["Ta", 2.21, 8.62, 6.4], ["Ta", 4.3, 10.9, 6.51], ["Ta", -6.56, 11.0, -0.04], ["Ta", -2.14, 15.26, -0.07], ["Ta", -0.04, 17.28, -0.07], ["Ta", -4.4, 10.9, 2.07], ["Ta", -2.37, 13.03, 2.08], ["Ta", -0.08, 15.11, 1.99], ["Ta", 2.01, 17.14, 2.1], ["Ta", -4.41, 8.59, 4.13], ["Ta", -2.08, 10.63, 4.29], ["Ta", -0.05, 13.11, 4.02], ["Ta", 2.01, 15.09, 4.23], ["Ta", -4.46, 6.52, 6.47], ["Ta", -2.1, 8.54, 6.54], ["Ta", -0.02, 10.6, 6.28], ["Ta", 2.33, 12.99, 6.47], ["Ta", 4.27, 14.99, 6.51], ["Ta", 2.36, 10.73, 8.62], ["Ta", -6.54, 13.0, 2.2], ["Ta", -4.38, 15.02, 2.24], ["Ta", -6.46, 10.98, 4.3], ["Ta", -4.37, 12.98, 4.31], ["Ta", -2.05, 15.1, 4.27], ["Ta", -0.03, 17.04, 4.33], ["Ta", -4.25, 10.85, 6.49], ["Ta", -2.28, 12.93, 6.69], ["Ta", 2.16, 17.31, 6.54], ["Ta", -4.05, 8.54, 8.56], ["Ta", -2.2, 10.79, 8.68], ["Ta", -6.48, 15.1, 4.48], ["Ta", -4.22, 17.35, 4.48], ["Ta", -2.16, 19.48, 4.39], ["Ta", -6.62, 12.99, 6.38]]}, "notes_on_the_results": {"doubts": ["Even with no defects, the shaken crystal's atoms ended 0.14 Å (rms) from the sites that another functional gave, so the host is unstable, or its structure depends on the functional. Its own distortion is in these values and in the perfect crystal's.", "In a test in PBEsol, a small cell of this perfect crystal distorted by itself, so part of the value may come from the host's own distortion. ", "In the relaxation up to 17 of a cell's atoms on sites moved by over 0.6 Å, so many of its defects may have changed their form, and the name says only how they began."]}, "run_times": ["relaxations with the learned potential PET-MAD, and not DFT, 4 runs (208 atoms): 81 to 127 s each on 4 vCPUs (AMD EPYC, Intel Xeon).", "PBEsol relaxation, in VASP, 12 runs (208 atoms): 892 to 5,960 s each on 32 vCPUs (AMD EPYC).", "r²SCAN single point with optical matrix elements, in VASP, 6 runs (208 atoms): 903 to 1,878 s each on 32 vCPUs (AMD EPYC).", "PBEsol single point with optical matrix elements, in VASP, 6 runs (208 atoms): 845 to 1,244 s each on 32 vCPUs (AMD EPYC, Intel Xeon).", "LDA single point with optical matrix elements, in VASP, 6 runs (208 atoms): 778 to 1,512 s each on 32 vCPUs (AMD EPYC, Intel Xeon)."]}